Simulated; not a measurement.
{"material": "amorphous Zr₀.₉Ga₀.₁O₁.₉₅ on GaP", "family": "amorphous insulators on silicon, germanium and other cubic channels", "design": {"channel": "GaP", "host": "Zr", "guest": "Ga", "share": 0.1, "nitrogen": 0}, "what": "one periodic stack of amorphous Zr₀.₉Ga₀.₁O₁.₉₅ and GaP(001), with two interfaces", "formula": "Ga52Zr36O90P40", "method": "A stack is periodic, with two abrupt interfaces on GaP(001), and has no native oxide, interlayer, hydrogen or fixed charge. Both of the channel's faces end in Ga. The insulator has just enough extra anions to take the electrons of the faces' cut bonds. The insulator was melted and quenched between the faces by the learned potential PET-MAD, with every mass set to 25 u, under restraints that keep the channel whole, its back bonds free of anions, the anions apart and the film unpolarised. Then r²SCAN relaxed it for up to about eight steps at one k-point, with the channel's inner planes held, and lined up the two sides by the potentials at their atoms. The insulator's edges are medians over 6 cells of the glass alone, which PET-MAD quenched and r²SCAN relaxed. They are from PBE0 with 1/ε∞ of exact exchange, in one snapshot of PET-MAD's zero-point and 300 K vibrations. The channel's edges are HSE06's at r²SCAN's lattice, with the valence edge raised as spin–orbit coupling raises r²SCAN's. The code is our DFT code, but for the channel's lattice and spin–orbit shift and the glass's ε∞, which are VASP's.", "check_against_measurements": {"summary": "This method failed its check, against internal photoemission from one group on 12 channels and photoemission from seven groups on silicon. Between channels, a change in the insulator's conduction edge over the channel's valence edge was 0.68 eV off (root mean square), where 0.5 was allowed and predicting no change gives 0.70. A change of insulator was 0.69 eV off for electrons, against 0.64, and 0.87 for holes, against 0.92. Without silica, both were about twice as far off as predicting no change. Against internal photoemission, the conduction edges of insulators other than silica lay 0.5 eV too low on silicon, on average, and 0.5 eV too high on germanium. Barriers for holes were 0.7 eV too high on average, and Al₂O₃'s and HfO₂'s on silicon 0.9 to 2.3 eV too high. Nine of the alloy channels weren't compared, SiGe among them. The channel's gap, which the barrier for electrons subtracts, is unchecked, as are the density, the permittivity and the bonds.", "properties": {}}, "caveats": ["The potential feels no long-range field, and it sets where the ions near the interface end up, and so the interface's dipole. Melting eight pairs again in r²SCAN moved their mean barriers by up to 0.7 eV, and the standard errors leave that out.", "A stack has a gap if r²SCAN gives it over 0.3 eV at its one k-point. The others are averaged in, and the mean is unsound if they are the majority.", "By our own rule, a cell is partly crystallised if its cations' strongest Bragg peak is over half a perfect crystal's. Glassy ones have 0.15 to 0.4 of it, and some lie between.", "The hybrid's gaps of these glasses can miss those of real films by about 2 eV either way. Silica's is 9.9 eV against a measured 8.9 (Afanas'ev and Stesmans, 2000)."], "this_stack": {"electron_barrier_ev": 1.06, "hole_barrier_ev": 2.35, "r2scan_gap_at_one_k_point_ev": 2.42}, "mean_of_all_stacks": {"electron_barrier_ev": 0.969, "hole_barrier_ev": 2.44, "percent_with_a_gap": 100.0}, "partly_crystallised": false, "strongest_bragg_peak_of_the_cations": 0.244, "mean_atom_of_the_channel_faces": {"bonds_to_insulator_anions": 2.0, "bonds_to_insulator_cations": 0.0, "bonds_along_the_face": 0.0, "share_with_under_four_bonds": 0.0}, "largest_force_left_ev_angstrom": 0.079, "quench_ps": 14.4, "structure_from_learned_potential": {"lattice_angstrom": [[10.9, 0.0, 0.0], [0.0, 10.9, 0.0], [0.0, 0.0, 30.414]], "sites_fractional": [["Ga", 0.9846, 0.9728, 0.4481], ["Ga", 0.2598, 0.2689, 0.4485], ["Ga", 0.9679, 0.4866, 0.4412], ["Ga", 0.2626, 0.756, 0.4539], ["Ga", 0.4638, 0.998, 0.4481], ["Ga", 0.7638, 0.2631, 0.4515], ["Ga", 0.4784, 0.4712, 0.4527], ["Ga", 0.7541, 0.7579, 0.4479], ["P", 0.1199, 0.3785, 0.4035], ["P", 0.3642, 0.13, 0.4012], ["P", 0.1302, 0.869, 0.4048], ["P", 0.3772, 0.6224, 0.4083], ["P", 0.6227, 0.3698, 0.4059], ["P", 0.8772, 0.1229, 0.4071], ["P", 0.6188, 0.8839, 0.4082], ["P", 0.8577, 0.6235, 0.3993], ["Ga", 0.0004, 0.2475, 0.3593], ["Ga", 0.2467, 0.9977, 0.358], ["Ga", 0.9992, 0.7478, 0.359], ["Ga", 0.2494, 0.5038, 0.36], ["Ga", 0.5006, 0.248, 0.3589], ["Ga", 0.7482, 0.0018, 0.3602], ["Ga", 0.4996, 0.7498, 0.3612], ["Ga", 0.7399, 0.4923, 0.3573], ["P", 0.125, 0.125, 0.3136], ["P", 0.375, 0.375, 0.3136], ["P", 0.125, 0.625, 0.3136], ["P", 0.375, 0.875, 0.3136], ["P", 0.625, 0.125, 0.3136], ["P", 0.875, 0.375, 0.3136], ["P", 0.625, 0.625, 0.3136], ["P", 0.875, 0.875, 0.3136], ["Ga", 0.0, 0.0, 0.2688], ["Ga", 0.25, 0.25, 0.2688], ["Ga", 0.0, 0.5, 0.2688], ["Ga", 0.25, 0.75, 0.2688], ["Ga", 0.5, 0.0, 0.2688], ["Ga", 0.75, 0.25, 0.2688], ["Ga", 0.5, 0.5, 0.2688], ["Ga", 0.75, 0.75, 0.2688], ["P", 0.125, 0.375, 0.224], ["P", 0.375, 0.125, 0.224], ["P", 0.125, 0.875, 0.224], ["P", 0.375, 0.625, 0.224], ["P", 0.625, 0.375, 0.224], ["P", 0.875, 0.125, 0.224], ["P", 0.625, 0.875, 0.224], ["P", 0.875, 0.625, 0.224], ["Ga", 0.0, 0.25, 0.1792], ["Ga", 0.25, 0.0, 0.1792], ["Ga", 0.0, 0.75, 0.1792], ["Ga", 0.25, 0.5, 0.1792], ["Ga", 0.5, 0.25, 0.1792], ["Ga", 0.75, 0.0, 0.1792], ["Ga", 0.5, 0.75, 0.1792], ["Ga", 0.75, 0.5, 0.1792], ["P", 0.125, 0.125, 0.1344], ["P", 0.375, 0.375, 0.1344], ["P", 0.125, 0.625, 0.1344], ["P", 0.375, 0.875, 0.1344], ["P", 0.625, 0.125, 0.1344], ["P", 0.875, 0.375, 0.1344], ["P", 0.625, 0.625, 0.1344], ["P", 0.875, 0.875, 0.1344], ["Ga", 0.0068, 0.9938, 0.0897], ["Ga", 0.2588, 0.2425, 0.0869], ["Ga", 0.0065, 0.4943, 0.0894], ["Ga", 0.254, 0.748, 0.0889], ["Ga", 0.5018, 0.9976, 0.0883], ["Ga", 0.7477, 0.253, 0.0895], ["Ga", 0.5088, 0.4942, 0.0874], ["Ga", 0.7561, 0.7442, 0.0883], ["P", 0.1403, 0.3771, 0.0428], ["P", 0.3738, 0.1073, 0.0391], ["P", 0.1286, 0.8688, 0.0426], ["P", 0.3921, 0.6301, 0.0444], ["P", 0.6307, 0.3691, 0.0381], ["P", 0.8793, 0.1246, 0.0492], ["P", 0.6412, 0.88, 0.0438], ["P", 0.8803, 0.6129, 0.0432], ["Ga", 0.9927, 0.257, 0.0074], ["Ga", 0.2583, 0.9619, 0.9886], ["Ga", 0.0283, 0.7185, 0.0003], ["Ga", 0.2643, 0.514, 0.9995], ["Ga", 0.527, 0.2087, 0.9979], ["Ga", 0.7673, 0.012, 0.9986], ["Ga", 0.5005, 0.7747, 0.0001], ["Ga", 0.7789, 0.4796, 0.992], ["Zr", 0.4852, 0.1218, 0.8175], ["O", 0.9283, 0.3285, 0.6429], ["Zr", 0.779, 0.7503, 0.9279], ["O", 0.1038, 0.2374, 0.8715], ["Zr", 0.1955, 0.7923, 0.6951], ["O", 0.4487, 0.2608, 0.9495], ["O", 0.39, 0.9718, 0.8054], ["O", 0.7521, 0.4111, 0.5745], ["O", 0.0782, 0.6641, 0.8652], ["O", 0.4599, 0.0803, 0.5027], ["O", 0.6252, 0.629, 0.6002], ["Zr", 0.2005, 0.3215, 0.8256], ["O", 0.0708, 0.5106, 0.5902], ["Zr", 0.3848, 0.9374, 0.5429], ["O", 0.4308, 0.6369, 0.788], ["O", 0.9967, 0.5699, 0.494], ["O", 0.8329, 0.6796, 0.6553], ["O", 0.6788, 0.0482, 0.8326], ["Zr", 0.8615, 0.9899, 0.6344], ["O", 0.7351, 0.5509, 0.9373], ["O", 0.3383, 0.4889, 0.9456], ["Zr", 0.7348, 0.0305, 0.7397], ["O", 0.092, 0.14, 0.7023], ["O", 0.0182, 0.8546, 0.6545], ["Zr", 0.0076, 0.0294, 0.9146], ["O", 0.6238, 0.2914, 0.8831], ["Ga", 0.7226, 0.4953, 0.755], ["O", 0.3763, 0.2561, 0.8485], ["O", 0.8864, 0.4369, 0.8753], ["O", 0.7426, 0.5176, 0.815], ["O", 0.0135, 0.988, 0.8475], ["O", 0.1522, 0.1779, 0.7838], ["O", 0.4944, 0.6239, 0.6894], ["O", 0.8935, 0.1254, 0.7595], ["O", 0.1602, 0.9653, 0.9401], ["O", 0.5787, 0.8512, 0.641], ["O", 0.3665, 0.8773, 0.4774], ["O", 0.7133, 0.7257, 0.5046], ["O", 0.8095, 0.146, 0.6775], ["Zr", 0.9111, 0.458, 0.5405], ["O", 0.0125, 0.9831, 0.5083], ["O", 0.2609, 0.9193, 0.6478], ["O", 0.3828, 0.7675, 0.5684], ["O", 0.8116, 0.7183, 0.8633], ["Zr", 0.7184, 0.8657, 0.8289], ["O", 0.0433, 0.1784, 0.9567], ["O", 0.5486, 0.7922, 0.8407], ["O", 0.3743, 0.8607, 0.7161], ["O", 0.3508, 0.7257, 0.8866], ["Zr", 0.2349, 0.2397, 0.722], ["O", 0.9601, 0.6415, 0.7726], ["O", 0.7311, 0.6567, 0.7302], ["Zr", 0.0296, 0.0181, 0.7837], ["O", 0.5817, 0.93, 0.5489], ["O", 0.4453, 0.0757, 0.5995], ["O", 0.0957, 0.3763, 0.7066], ["O", 0.6208, 0.8895, 0.7658], ["Zr", 0.4065, 0.516, 0.7308], ["O", 0.9978, 0.2954, 0.556], ["O", 0.2057, 0.6747, 0.6369], ["O", 0.8525, 0.8931, 0.7777], ["O", 0.8875, 0.3594, 0.9742], ["Zr", 0.8973, 0.757, 0.722], ["Zr", 0.6808, 0.7822, 0.5635], ["Ga", 0.0714, 0.3475, 0.6104], ["Ga", 0.1311, 0.9329, 0.6097], ["O", 0.1015, 0.4537, 0.9237], ["O", 0.8404, 0.3936, 0.7328], ["O", 0.5257, 0.518, 0.8764], ["Zr", 0.7017, 0.4591, 0.876], ["O", 0.8941, 0.6444, 0.5636], ["O", 0.0139, 0.0585, 0.6043], ["Zr", 0.9961, 0.6738, 0.6246], ["O", 0.5916, 0.3042, 0.6549], ["O", 0.1875, 0.7091, 0.5066], ["O", 0.1701, 0.1878, 0.4895], ["O", 0.3707, 0.1509, 0.6768], ["O", 0.6255, 0.1721, 0.768], ["O", 0.396, 0.8784, 0.9672], ["O", 0.0871, 0.7862, 0.5768], ["O", 0.8221, 0.872, 0.5875], ["Zr", 0.6841, 0.1093, 0.8991], ["Zr", 0.5278, 0.2391, 0.7173], ["O", 0.7028, 0.1844, 0.499], ["O", 0.3929, 0.1977, 0.7609], ["Zr", 0.4863, 0.861, 0.9025], ["Zr", 0.0012, 0.7474, 0.5181], ["Zr", 0.395, 0.2681, 0.623], ["O", 0.2486, 0.636, 0.7306], ["O", 0.3707, 0.3696, 0.6873], ["Zr", 0.5595, 0.4777, 0.5646], ["O", 0.2216, 0.0069, 0.5615], ["O", 0.0376, 0.6489, 0.6948], ["Zr", 0.1029, 0.5244, 0.7457], ["O", 0.0628, 0.4497, 0.8077], ["O", 0.866, 0.3839, 0.4771], ["Zr", 0.4232, 0.3694, 0.9013], ["O", 0.5802, 0.0584, 0.6969], ["O", 0.3618, 0.3733, 0.4752], ["O", 0.5898, 0.7543, 0.948], ["O", 0.691, 0.9058, 0.8973], ["Zr", 0.4454, 0.9739, 0.6604], ["O", 0.1694, 0.6455, 0.9767], ["O", 0.9422, 0.7207, 0.9494], ["O", 0.531, 0.2886, 0.5718], ["Zr", 0.9876, 0.3205, 0.913], ["Zr", 0.5992, 0.1252, 0.5452], ["Zr", 0.9447, 0.5821, 0.835], ["Zr", 0.9423, 0.2564, 0.7093], ["Zr", 0.2639, 0.636, 0.5775], ["O", 0.0832, 0.8726, 0.7427], ["Zr", 0.4541, 0.8266, 0.7755], ["O", 0.7976, 0.9034, 0.6921], ["O", 0.3823, 0.4928, 0.5875], ["O", 0.5526, 0.5202, 0.5047], ["Zr", 0.1957, 0.6024, 0.9096], ["O", 0.4927, 0.0405, 0.8851], ["O", 0.2631, 0.4097, 0.7644], ["Ga", 0.4103, 0.6104, 0.8468], ["O", 0.6501, 0.1088, 0.9687], ["O", 0.7424, 0.1165, 0.5943], ["O", 0.8649, 0.9485, 0.9533], ["O", 0.9073, 0.823, 0.4645], ["Zr", 0.751, 0.2765, 0.6247], ["O", 0.2184, 0.2706, 0.6092], ["O", 0.8584, 0.1601, 0.8991], ["O", 0.5677, 0.4221, 0.7447], ["Zr", 0.6446, 0.697, 0.666], ["O", 0.2882, 0.4847, 0.8601], ["Zr", 0.0866, 0.1249, 0.5393]]}, "structure_after_r2scan": {"lattice_angstrom": [[10.9, 0.0, 0.0], [0.0, 10.9, 0.0], [0.0, 0.0, 30.414]], "sites_fractional": [["Ga", 0.9836, 0.9765, 0.4478], ["Ga", 0.2597, 0.2709, 0.4491], ["Ga", 0.9668, 0.4879, 0.4424], ["Ga", 0.2626, 0.7598, 0.4549], ["Ga", 0.4628, 0.9993, 0.4491], ["Ga", 0.7636, 0.2652, 0.4521], ["Ga", 0.4798, 0.4734, 0.4516], ["Ga", 0.7525, 0.7612, 0.4471], ["P", 0.1195, 0.3808, 0.4043], ["P", 0.3635, 0.1309, 0.4016], ["P", 0.1297, 0.8707, 0.4051], ["P", 0.3766, 0.6255, 0.4086], ["P", 0.6233, 0.3704, 0.4056], ["P", 0.8766, 0.1258, 0.407], ["P", 0.617, 0.887, 0.4078], ["P", 0.8577, 0.6246, 0.3997], ["Ga", 0.0013, 0.2492, 0.3594], ["Ga", 0.2471, 0.9978, 0.3582], ["Ga", 0.9994, 0.7482, 0.3592], ["Ga", 0.2499, 0.5045, 0.3602], ["Ga", 0.5003, 0.248, 0.3589], ["Ga", 0.7486, 0.0031, 0.3601], ["Ga", 0.4995, 0.7508, 0.3611], ["Ga", 0.7412, 0.493, 0.3572], ["P", 0.125, 0.125, 0.3136], ["P", 0.375, 0.375, 0.3136], ["P", 0.125, 0.625, 0.3136], ["P", 0.375, 0.875, 0.3136], ["P", 0.625, 0.125, 0.3136], ["P", 0.875, 0.375, 0.3136], ["P", 0.625, 0.625, 0.3136], ["P", 0.875, 0.875, 0.3136], ["Ga", 0.0, 0.0, 0.2688], ["Ga", 0.25, 0.25, 0.2688], ["Ga", 0.0, 0.5, 0.2688], ["Ga", 0.25, 0.75, 0.2688], ["Ga", 0.5, 0.0, 0.2688], ["Ga", 0.75, 0.25, 0.2688], ["Ga", 0.5, 0.5, 0.2688], ["Ga", 0.75, 0.75, 0.2688], ["P", 0.125, 0.375, 0.224], ["P", 0.375, 0.125, 0.224], ["P", 0.125, 0.875, 0.224], ["P", 0.375, 0.625, 0.224], ["P", 0.625, 0.375, 0.224], ["P", 0.875, 0.125, 0.224], ["P", 0.625, 0.875, 0.224], ["P", 0.875, 0.625, 0.224], ["Ga", 0.0, 0.25, 0.1792], ["Ga", 0.25, 0.0, 0.1792], ["Ga", 0.0, 0.75, 0.1792], ["Ga", 0.25, 0.5, 0.1792], ["Ga", 0.5, 0.25, 0.1792], ["Ga", 0.75, 0.0, 0.1792], ["Ga", 0.5, 0.75, 0.1792], ["Ga", 0.75, 0.5, 0.1792], ["P", 0.125, 0.125, 0.1344], ["P", 0.375, 0.375, 0.1344], ["P", 0.125, 0.625, 0.1344], ["P", 0.375, 0.875, 0.1344], ["P", 0.625, 0.125, 0.1344], ["P", 0.875, 0.375, 0.1344], ["P", 0.625, 0.625, 0.1344], ["P", 0.875, 0.875, 0.1344], ["Ga", 0.005, 0.9954, 0.0899], ["Ga", 0.2565, 0.2446, 0.0871], ["Ga", 0.0042, 0.4959, 0.0894], ["Ga", 0.2524, 0.7491, 0.089], ["Ga", 0.4998, 0.9991, 0.0883], ["Ga", 0.7466, 0.254, 0.0895], ["Ga", 0.5067, 0.4957, 0.0877], ["Ga", 0.754, 0.7462, 0.0886], ["P", 0.1376, 0.3794, 0.0427], ["P", 0.3706, 0.1094, 0.0392], ["P", 0.1259, 0.8708, 0.0431], ["P", 0.3893, 0.6318, 0.0443], ["P", 0.6282, 0.371, 0.0385], ["P", 0.8772, 0.1255, 0.049], ["P", 0.6379, 0.8814, 0.0437], ["P", 0.8769, 0.6152, 0.0435], ["Ga", 0.9888, 0.2608, 0.0074], ["Ga", 0.2538, 0.9659, 0.9894], ["Ga", 0.023, 0.7227, 0.0007], ["Ga", 0.2589, 0.5184, 0.9993], ["Ga", 0.5223, 0.2129, 0.9982], ["Ga", 0.7608, 0.0156, 0.9987], ["Ga", 0.4953, 0.777, 0.9999], ["Ga", 0.7739, 0.4833, 0.9923], ["Zr", 0.4754, 0.1289, 0.8188], ["O", 0.9199, 0.3321, 0.6433], ["Zr", 0.7731, 0.7568, 0.9284], ["O", 0.0948, 0.2456, 0.8708], ["Zr", 0.1846, 0.7994, 0.6955], ["O", 0.4405, 0.2694, 0.951], ["O", 0.3829, 0.9781, 0.8057], ["O", 0.7453, 0.4174, 0.5756], ["O", 0.07, 0.6708, 0.8651], ["O", 0.4583, 0.0853, 0.5031], ["O", 0.6172, 0.6356, 0.5987], ["Zr", 0.1917, 0.3283, 0.8251], ["O", 0.0536, 0.5174, 0.5916], ["Zr", 0.3812, 0.9469, 0.5444], ["O", 0.4206, 0.643, 0.7882], ["O", 0.9925, 0.5742, 0.4948], ["O", 0.8219, 0.6913, 0.6559], ["O", 0.6722, 0.054, 0.8325], ["Zr", 0.8564, 0.001, 0.6358], ["O", 0.7283, 0.5551, 0.9377], ["O", 0.3306, 0.4962, 0.9449], ["Zr", 0.7255, 0.0386, 0.7417], ["O", 0.082, 0.1493, 0.7005], ["O", 0.0137, 0.8641, 0.6539], ["Zr", 0.0011, 0.0335, 0.9159], ["O", 0.614, 0.2952, 0.8839], ["Ga", 0.7107, 0.5012, 0.7562], ["O", 0.3648, 0.261, 0.8495], ["O", 0.8769, 0.4416, 0.8752], ["O", 0.7325, 0.5247, 0.8158], ["O", 0.0057, 0.9941, 0.8489], ["O", 0.1389, 0.1849, 0.7831], ["O", 0.4802, 0.6227, 0.6873], ["O", 0.8853, 0.1321, 0.76], ["O", 0.1529, 0.9686, 0.9414], ["O", 0.5689, 0.8548, 0.6443], ["O", 0.3649, 0.8811, 0.4788], ["O", 0.7067, 0.7364, 0.5038], ["O", 0.7978, 0.1569, 0.6788], ["Zr", 0.9039, 0.4653, 0.5417], ["O", 0.0089, 0.988, 0.508], ["O", 0.2539, 0.924, 0.6482], ["O", 0.3734, 0.7792, 0.5702], ["O", 0.8048, 0.725, 0.864], ["Zr", 0.7108, 0.8716, 0.8298], ["O", 0.0384, 0.1841, 0.9561], ["O", 0.5404, 0.7978, 0.8411], ["O", 0.3665, 0.8651, 0.717], ["O", 0.3427, 0.7307, 0.8864], ["Zr", 0.2245, 0.2458, 0.7219], ["O", 0.9468, 0.6482, 0.7733], ["O", 0.7169, 0.6608, 0.7298], ["Zr", 0.0198, 0.0223, 0.7852], ["O", 0.5786, 0.9361, 0.551], ["O", 0.4378, 0.0808, 0.6009], ["O", 0.0847, 0.3842, 0.7066], ["O", 0.6138, 0.8938, 0.7665], ["Zr", 0.3939, 0.5208, 0.7312], ["O", 0.9938, 0.3032, 0.5562], ["O", 0.1926, 0.6819, 0.6369], ["O", 0.8447, 0.9002, 0.7791], ["O", 0.8829, 0.3635, 0.9747], ["Zr", 0.8823, 0.7621, 0.7228], ["Zr", 0.6804, 0.7876, 0.5633], ["Ga", 0.0631, 0.3541, 0.6113], ["Ga", 0.1247, 0.9409, 0.6099], ["O", 0.0931, 0.4606, 0.9232], ["O", 0.8302, 0.403, 0.733], ["O", 0.517, 0.5219, 0.8762], ["Zr", 0.6924, 0.4628, 0.8768], ["O", 0.8851, 0.6562, 0.5626], ["O", 0.0075, 0.0668, 0.6042], ["Zr", 0.9854, 0.6851, 0.6246], ["O", 0.5791, 0.3079, 0.6558], ["O", 0.1851, 0.7116, 0.5073], ["O", 0.1684, 0.1929, 0.4904], ["O", 0.3609, 0.1543, 0.6781], ["O", 0.6149, 0.1814, 0.7698], ["O", 0.3905, 0.882, 0.9675], ["O", 0.0802, 0.7944, 0.5762], ["O", 0.8163, 0.8812, 0.5898], ["Zr", 0.6782, 0.1142, 0.8996], ["Zr", 0.5164, 0.2447, 0.7187], ["O", 0.7023, 0.1849, 0.4994], ["O", 0.3811, 0.2038, 0.7623], ["Zr", 0.4783, 0.8659, 0.9031], ["Zr", 0.9983, 0.7531, 0.5172], ["Zr", 0.3887, 0.2681, 0.6236], ["O", 0.2371, 0.6409, 0.7304], ["O", 0.3607, 0.3727, 0.6883], ["Zr", 0.5508, 0.4834, 0.5632], ["O", 0.2159, 0.0147, 0.5621], ["O", 0.0246, 0.6587, 0.6954], ["Zr", 0.0898, 0.5321, 0.7455], ["O", 0.0529, 0.4572, 0.8075], ["O", 0.8633, 0.3873, 0.4778], ["Zr", 0.4136, 0.3743, 0.9021], ["O", 0.5709, 0.0648, 0.6988], ["O", 0.3656, 0.3737, 0.4746], ["O", 0.5833, 0.7581, 0.9475], ["O", 0.6836, 0.9119, 0.8977], ["Zr", 0.4362, 0.9774, 0.663], ["O", 0.1642, 0.6507, 0.9771], ["O", 0.9362, 0.726, 0.9498], ["O", 0.5242, 0.294, 0.572], ["Zr", 0.9799, 0.3267, 0.913], ["Zr", 0.5972, 0.131, 0.5458], ["Zr", 0.9356, 0.5877, 0.8358], ["Zr", 0.9327, 0.2637, 0.7103], ["Zr", 0.2546, 0.6479, 0.5771], ["O", 0.0773, 0.8813, 0.7434], ["Zr", 0.4468, 0.8323, 0.7766], ["O", 0.7971, 0.9171, 0.694], ["O", 0.3745, 0.5068, 0.5836], ["O", 0.5556, 0.5241, 0.5031], ["Zr", 0.1872, 0.6101, 0.9099], ["O", 0.4857, 0.0455, 0.8856], ["O", 0.2516, 0.4161, 0.7641], ["Ga", 0.4016, 0.6147, 0.847], ["O", 0.6443, 0.1137, 0.9688], ["O", 0.7374, 0.1257, 0.5956], ["O", 0.8571, 0.9521, 0.953], ["O", 0.9053, 0.827, 0.4638], ["Zr", 0.7414, 0.2847, 0.6261], ["O", 0.2125, 0.2816, 0.6105], ["O", 0.8511, 0.1657, 0.8995], ["O", 0.5563, 0.4284, 0.7456], ["Zr", 0.6306, 0.6969, 0.665], ["O", 0.279, 0.4908, 0.8597], ["Zr", 0.0801, 0.1313, 0.5393]]}, "definitions": "The barrier for holes is the channel's valence edge less the insulator's, and that for electrons is the insulator's conduction edge less the channel's. By our own rule, the glass's valence edge passes over one filled level for every 20 anions, which in oxides usually puts it 0.2 to 0.7 eV under the highest, and with nitrogen can put it further. Its conduction edge passes over up to as many empty levels that are spread over fewer than ten atoms.", "run_times": ["r²SCAN and HSE06 on the channel's crystal in our DFT code (8 atoms): 15 s on 16 vCPUs (AMD EPYC).", "melt, quench and vibrations of the glass with PET-MAD, 6 runs (103 atoms): 2,707 to 3,228 s each on 4 vCPUs (AMD EPYC).", "r²SCAN relaxation of the glass in our DFT code, 6 runs (103 atoms): 132 to 308 s each on 16 vCPUs (AMD EPYC).", "levels of the glass in our DFT code, once with HSE06 and twice with dielectric-dependent PBE0, 6 runs (103 atoms): 269 to 403 s each on 16 vCPUs (AMD EPYC, Intel Xeon).", "melt and quench of the insulator on the channel with PET-MAD, 10 runs (218 atoms): 753 to 1,411 s each on 16 vCPUs (AMD EPYC, Intel Xeon).", "r²SCAN relaxation of the stack in our DFT code, 10 runs (218 atoms): 116 to 218 s each on 16 vCPUs (AMD EPYC)."]}